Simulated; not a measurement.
{"formula": "Mg2TeSe", "space_group": "P3m1", "property": "point defect", "of": {"defect": "Li on Mg's site", "site": ["Mg", "1a", 0, 0, 0]}, "method": {"name": "r²SCAN+rVV10 supercell at one k-point, searched from several starting structures in PBEsol, corrected for its size, and set against HSE06's band edges", "program": "VASP 6.6.1, with our DFT code for the band edges and the permittivity, and pydefect 0.10.1 for the correction", "known_error": "Twenty-four acceptors' levels were 0.26 eV from measured ones on average, and mostly too deep, and localised holes were up to 0.8 eV too deep; formation energies were 0.5 eV off for Schottky and Frenkel pairs, nearly all in halides, and a like calculation of neutral oxygen vacancies was 0.8 eV off."}, "notes": ["Charges from +3 to −1 were calculated, in a supercell of 48 atoms whose images lie 11.3 Å apart. There, at one mean-value k-point, away from Γ, VASP relaxed 16 defect structures with PBEsol, and then, with r²SCAN+rVV10, the best at each charge that the defect held. A relaxation stops, often at its first step in the second functional, once it is predicted to gain under 4 meV more in the first or 8 meV in the second, and that gain is counted. One that runs out of steps may have up to 50 meV left. The size correction (after Kumagai and Oba) uses a static permittivity of 7.0 to 7.5 by axis. Of two sites it is on the one that is lowest at a charge of −1, by 0.12 eV in PBEsol. Its other charges were started only there, and on another site its levels may differ.", "The remaining notes are on the crystal's structure and ground state.", "The gap in r²SCAN+rVV10 is typically 20 to 30% too narrow, by our tests.", "With spin–orbit coupling a gap in r²SCAN+rVV10 is usually too narrow, so it needn't be nearer the real one than the gap without."], "caution": "Some of these results are doubtful; see the notes after them.", "values": {"host_band_gap_eV": 2.67, "stable_charges": [0, -1], "further_charges_may_be_stable": true, "transition_levels": [{"charges": "0/-1", "above_valence_band_eV": 0.54, "below_conduction_band_eV": 2.12}], "formation_energy_with_fermi_level_at_valence_band_top_eV": {"0": 1.08, "-1": 1.62}, "formation_energy_with_fermi_level_in_mid_gap_eV": 0.29, "growth_for_these_energies": {"favours_the_defect": "most", "chemical_potentials_from_elements_at_0_K_eV": {"Li": -1.72, "Mg": -1.97}, "in_equilibrium_with": ["the phases into which the crystal would decompose, in its place", "solid MgTe from the Materials Project", "solid Li₂Te from the Materials Project", "solid MgTe₂ from the Materials Project"]}, "unpaired_electrons": {"0": 1, "-1": 0}}, "structure": {"cell": {"a": 4.38, "c": 7.116}, "sites": [["Mg", "1a", 0, 0, 0], ["Mg", "1b", "1/3", "2/3", 0.4598], ["Te", "1a", 0, 0, 0.6073], ["Se", "1b", "1/3", "2/3", 0.0989]], "relaxed_in": "r²SCAN+rVV10", "starting_structure": "a calculated one from the Alexandria database"}, "ground_state": {"method": "r²SCAN+rVV10", "program": "our DFT code", "energy_above_hull_meV_per_atom": 35, "magnetic_order": "none"}, "notes_on_the_results": {"notes": ["Aligned by the mean electrostatic potential, HSE06's valence-band top lies 0.28 eV below r²SCAN+rVV10's, and its conduction-band bottom 0.02 eV above r²SCAN+rVV10's, whose gap is 2.36 eV with the supercell's settings. These values leave out spin–orbit coupling, which narrows the ground state's gap by 0.26 eV. Unless it is said below, a deep level stays put while those edges move, so its depth changes by that edge's shift.", "At the level (0/−1) the hole is localised on a single Te (one with 1 Li and 3 Mg neighbours), though it is at the point of spreading. Its energy is taken from the orbital that it empties, in the distorted cell with that orbital filled, since r²SCAN would spread it out, and moves with the valence-band top from r²SCAN to HSE06. In our tests holes that spread this far over their neighbours came out 0.2 to 0.3 eV too deep in a cell of the usual size. It isn't known whether the defect can turn positive, since no starting structure put a second hole into the first one's distortion.", "At a charge of −1, it has 3 Se at 2.63 Å and 1 Te at 2.78 Å, where Mg had 3 Se at 2.63 Å and 1 Te at 2.79 Å. At a charge of 0 the defect has the localised hole. 42% of its orbital is on one Te, with 36% in all on four more Te, up to 4.4 Å away. The first Te's 3 bonds to Mg, of 2.71 Å, lengthen by between 0.07 and 0.16 Å, and its bond to Li, of 2.78 Å, lengthens by 0.10 Å.", "These energies put the crystal 35 meV per atom above its competing phases of other formulas, so it is taken as level with them, which narrows the chemical potentials' range or fixes them.", "The following capture's numbers are only for information, and aren't settled, since the carrier is loosely trapped, and in GaN such a one's emission came out 0.8 eV too low. At a charge of 0 the defect can capture an electron from the conduction-band bottom, which frees 2.12 eV. The atoms then move, by 3.6 amu^½ Å in mass-weighted distance, and give 0.34 eV to phonons, so the emission peaks at 1.78 eV. Of that relaxation, 0.12 eV is the correction for the cell's size, mostly for the ions' polarisation beyond it. The motion and its forces are only those within the cell. By the forces that set off that motion, the phonons' mean energy is 29 meV, and so the Huang–Rhys factor is 12. That makes the band 0.23 eV wide at half its height in the cold, and 0.33 eV at 300 K. The two states' parabolas cross 2.3 eV up, which is the classical barrier to capture without light. Any error in HSE06's gap passes into these energies.", "With the Fermi level at the valence-band top, the formation energy is 2.08 eV at a charge of +1. By these runs that charge is never stable, and in a larger cell the defect may not keep it.", "With the Fermi level less than 1.05 eV below the conduction-band bottom its energy is below zero, so it would form until it had pushed the Fermi level back.", "Only the nearest neighbours are listed, so longer bonds may be left out. HSE06 often makes so wide a gap too narrow, by a few tenths of an eV or, in the widest, by over 2 eV, so levels may lie further from one edge or both than is given, and one just inside the true gap may be missed. The edges' error also passes into the formation energies of charged states, and of those with a shallow or localised carrier.", "The remaining notes are on the crystal's structure and ground state.", "Another structure of this formula, one from Alexandria in space group I-42d, lies 12 meV per atom below the crystal."]}, "run_times": {"this_property": ["Our DFT code, r²SCAN single point, 2 runs (4 atoms): 6 s (108 k-points) and 11 s (450 k-points) on 4 vCPUs (AMD EPYC).", "Our DFT code, r²SCAN single point with band energies, 2 runs (4 atoms, 108 k-points): 6 s (bands at 7 k-points) and 11 s (bands at 68 k-points) on 4 vCPUs (AMD EPYC).", "Our DFT code, HSE06 single point (4 atoms, 108 k-points): 12 s on 16 vCPUs (AMD EPYC).", "Our DFT code, r²SCAN single point with band energies (4 atoms, 196 k-points, bands at 4 k-points): 8 s on 4 vCPUs (Intel Xeon).", "Our DFT code, r²SCAN DFPT Γ-point phonons, permittivity and Born charges with their ground state (4 atoms, 144 k-points, further k-points of its own for the field's response): 42 s on 4 vCPUs (AMD EPYC).", "pydefect, finite-size charge corrections, 21 runs: 2 to 4 s each on 4 vCPUs (Intel Xeon), summing to 44 s.", "Its runs, timed or not, include those on the perfect crystal, and any on an element, but not those behind its hull of competing phases."]}}